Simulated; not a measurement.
{"formula": "YSc5Rh4", "space_group": "P4/mmm", "property": "Bader charges", "method": {"name": "r²SCAN, with Bader's analysis of the density", "program": "our DFT code", "known_error": "In our tests on over 100 crystals, our DFT code's and VASP's mean charges of an element differed by 0.01 e in the median, and by about 0.3 e at most, in perchlorates, where our DFT code's match a calculation with all the electrons."}, "notes": ["Sites are numbered by element in the order of the structure's list, and are given only where an element's atoms differ by 0.05 e or more.", "A Bader charge is not an oxidation state: in a salt it's usually smaller, and in an alloy it also counts how the atoms share the space.", "Our own script averages the atoms' charges, and gives any maximum of the density on a bond between two like atoms of a non-metal or metalloid to those atoms.", "Electrons between the atoms, as in an electride, count as an atom's unless the density has a maximum there."], "structure": {"cell": {"a": 3.204, "c": 18.523}, "sites": [["Y", "1a", 0, 0, 0], ["Sc", "1d", 0.5, 0.5, 0.5], ["Sc", "2h", 0.5, 0.5, 0.1514], ["Sc", "2h", 0.5, 0.5, 0.3254], ["Rh", "2g", 0, 0, 0.2357], ["Rh", "2g", 0, 0, 0.4124]], "relaxed_in": "r²SCAN", "starting_structure": "a calculated one from the Alexandria database"}, "values": {"mean_charges_e": {"Y": 0.03, "Sc": 1.39, "Rh": -1.74}, "charges_of_unlike_sites_e": {"Sc1": 1.57, "Sc2": 1.11, "Sc3": 1.58, "Rh1": -1.88, "Rh2": -1.61}, "mean_basin_volumes_Å3": {"Y": 30.2, "Sc": 12.3, "Rh": 24.6}}, "ground_state": {"method": "r²SCAN", "program": "our DFT code", "energy_above_hull_meV_per_atom": 43, "magnetic_order": "none"}, "repeats": [{"of": "Bader's analysis", "report": ["The program critic2 divided VASP's r²SCAN density of our DFT code's structure among the atoms by Bader's method.", "Bader charges, in e, as each element's mean: Y +0.06, Sc +1.37 and Rh −1.72.", "Where an element's atoms differ, their charges by site are: Sc1 +1.55, Sc2 +1.08, Sc3 +1.56, Rh1 −1.86 and Rh2 −1.59."]}], "run_times": {"this_property": ["Our DFT code, r²SCAN single point with Bader charges (10 atoms, 484 k-points): 43 s on 4 vCPUs (Intel Xeon)."]}}